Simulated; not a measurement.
{"formula": "HfFe6Ge4Si2", "space_group": "P6/mmm", "property": "magnetic ground state among collinear orders", "method": {"name": "r²SCAN", "program": "dft", "known_error": "On metals of V to Ni other than oxides and halides in our tests, it told rightly whether a magnet has a net moment or is an antiferromagnet in 82 of 96, made strong magnets' net moments 14% too large on average, and gave moments to 13 of 22 that have no magnetic order. Its competing phases and elements may have used any of our builds. Put on one zero, their energies agreed within 0.13 meV per atom in nine of ten, but about one magnetic run in fifty ended in another state."}, "notes": ["The moments are spins alone, and a site's is that within a sphere whose radius is about 0.4 of its atom's shortest bond.", "The values with spin–orbit coupling rest on a further run, with no atom moved and the spins started along c. All the others leave it out.", "Plain r²SCAN's moments in the antiferromagnetic metals that we tested were about right where the measured ones are large, but 1 to 2 μB too high where those are about 2 μB or less. Plain r²SCAN also gives moments, small or large, to many metals that have no magnetic order."], "caution": "Some of these results are doubtful; see the notes after them.", "structure": {"cell": {"a": 5.003, "c": 8.005}, "sites": [["Hf", "1a", 0, 0, 0], ["Fe", "6i", 0.5, 0, 0.2436], ["Ge", "2d", "1/3", "2/3", 0.5], ["Ge", "2e", 0, 0, 0.3393], ["Si", "2c", "1/3", "2/3", 0]], "relaxed_in": "r²SCAN", "starting_structure": "a calculated one, made by putting other elements into a structure from the Materials Project or the Crystallography Open Database and relaxing it with the learned potential PET-OMat"}, "values": {"magnetic_order": "antiferromagnetic", "kind_of_order_is_decided_in_this_method": true, "net_moment_μB_per_formula_unit": 0.0, "site_moments_μB": {"Fe": [2.44, -2.44]}, "with_spin_orbit": {"sizes_of_spin_moments_μB": {"Fe": 2.44}}, "without_it_on_the_same_k_points": {"sizes_of_spin_moments_μB": {"Fe": 2.44}}, "list_of_orders": [{"order": "the ground state's order (spins opposed in none of the Fe–Fe pairs at 2.50 Å, all at 3.92 Å and all at 4.13 Å)", "energy_meV_per_magnetic_atom": -30}, {"order": "spins opposed in none of the Fe–Fe pairs at 2.50 Å, none at 3.92 Å and all at 4.13 Å", "energy_meV_per_magnetic_atom": -14.9}, {"order": "spins opposed in none of the Fe–Fe pairs at 2.50 Å, all at 3.92 Å and none at 4.13 Å", "energy_meV_per_magnetic_atom": -10.4}, {"order": "parallel spins", "energy_meV_per_magnetic_atom": 0}]}, "ground_state": {"method": "r²SCAN", "program": "dft", "energy_above_hull_meV_per_atom": 0}, "notes_on_the_results": {"notes": ["By their coarse meshes of k-points, the list's energies can be several meV off.", "Spins are parallel out to 2.50 Å, and opposed in all of the Fe–Fe pairs at 3.90 Å and in all at 4.10 Å. The spins form alternating (001) layers, 3.9 to 4.1 Å apart.", "This is the lowest state found from 14 collinear starts. The list's distances and energies, per Fe, are from rougher runs with fewer k-points, on the structure relaxed from parallel spins. With the two compared states relaxed and with the full k-points, this state lies 35 meV per Fe below parallel spins. The list leaves out further states, from +101 up."]}}